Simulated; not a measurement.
{"formula": "LiTa3O8", "space_group": "C2/c", "property": "shifts of the vibrations at Γ with pressure", "method": {"name": "harmonic modes at Γ, from force constants by perturbation theory in r²SCAN, in cells with 2% less and more volume, with the shape and atoms relaxed", "program": "The DFT code, with our own scripts for the modes and their slopes", "known_error": "In our tests on 14 insulators without moments, half of 62 measured slopes, all under 10 cm⁻¹ per GPa, were met within 0.4, and nine in ten within 1.1."}, "notes": ["A Grüneisen parameter is −d ln ν/d ln V, and a slope is that times the frequency over the bulk modulus, both at zero pressure and 0 K.", "In our tests, two codes' Grüneisen parameters differed by up to 0.15 for lines above 170 cm⁻¹, and mostly by up to 0.4 for those from 90 to 150, and none under 90 was compared. For a line near 90 cm⁻¹ that pressure softens fast, they were −5.9 and −4.4.", "Polar modes are taken at their transverse frequencies.", "The cell's angles change too, so the axes' changes needn't add up to the volume's.", "The values leave out spin–orbit coupling.", "The remaining notes are on the crystal's structure and ground state.", "In a wide-gap oxide of Ti, V, Nb, Ta, Mo or W, the gap in r²SCAN is typically 0 to 15% below the measured edge of absorption, by our tests."], "values": {"highest_mode_slope_cm-1_per_GPa": 3.2, "highest_mode_gruneisen_parameter": 0.42, "least_gruneisen_parameter_of_modes_from_50_cm-1": -0.4, "modes": [{"frequency_cm-1": 63, "symmetry": "Bg", "allowed_in": "Raman", "gruneisen_parameter": -0.2, "slope_cm-1_per_GPa": -0.1, "kinetic_energy_and_motion": "Ta 94%"}, {"frequency_cm-1": 76, "symmetry": "Ag", "allowed_in": "Raman", "gruneisen_parameter": -0.4, "slope_cm-1_per_GPa": -0.3, "kinetic_energy_and_motion": "Ta 92%"}, {"frequency_cm-1": 100, "symmetry": "Bg", "allowed_in": "Raman", "gruneisen_parameter": 0.6, "slope_cm-1_per_GPa": 0.5, "kinetic_energy_and_motion": "Ta 94%"}, {"frequency_cm-1": 101, "symmetry": "Ag", "allowed_in": "Raman", "gruneisen_parameter": 0.4, "slope_cm-1_per_GPa": 0.3, "kinetic_energy_and_motion": "Ta 86%"}, {"frequency_cm-1": 129, "symmetry": "Au", "allowed_in": "infrared", "gruneisen_parameter": 0.0, "slope_cm-1_per_GPa": 0.1, "kinetic_energy_and_motion": "Ta 90%"}, {"frequency_cm-1": 132, "symmetry": "Ag", "allowed_in": "Raman", "gruneisen_parameter": 0.6, "slope_cm-1_per_GPa": 0.7, "kinetic_energy_and_motion": "Ta 81%"}, {"frequency_cm-1": 132, "symmetry": "Bg", "allowed_in": "Raman", "gruneisen_parameter": 0.2, "slope_cm-1_per_GPa": 0.2, "kinetic_energy_and_motion": "Ta 83%, O 15%"}, {"frequency_cm-1": 140, "symmetry": "Bu", "allowed_in": "infrared", "gruneisen_parameter": 0.7, "slope_cm-1_per_GPa": 0.8, "kinetic_energy_and_motion": "Ta 90%"}, {"frequency_cm-1": 166, "symmetry": "Au", "allowed_in": "infrared", "gruneisen_parameter": 0.7, "slope_cm-1_per_GPa": 1.0, "kinetic_energy_and_motion": "Ta 90%"}, {"frequency_cm-1": 168, "symmetry": "Bu", "allowed_in": "infrared", "gruneisen_parameter": 0.2, "slope_cm-1_per_GPa": 0.3, "kinetic_energy_and_motion": "Ta 70%, O 30%"}, {"frequency_cm-1": 176, "symmetry": "Bg", "allowed_in": "Raman", "gruneisen_parameter": 0.57, "slope_cm-1_per_GPa": 0.8, "kinetic_energy_and_motion": "Ta 76%, O 22%"}, {"frequency_cm-1": 177, "symmetry": "Ag", "allowed_in": "Raman", "gruneisen_parameter": 2.69, "slope_cm-1_per_GPa": 4.0, "kinetic_energy_and_motion": "Ta 51%, O 26%, Li 23%"}, {"frequency_cm-1": 177, "symmetry": "Au", "allowed_in": "infrared", "gruneisen_parameter": 0.82, "slope_cm-1_per_GPa": 1.2, "kinetic_energy_and_motion": "Ta 69%, O 27%"}, {"frequency_cm-1": 181, "symmetry": "Bg", "allowed_in": "Raman", "gruneisen_parameter": 0.89, "slope_cm-1_per_GPa": 1.4, "kinetic_energy_and_motion": "Ta 68%, O 29%"}, {"frequency_cm-1": 193, "symmetry": "Bg", "allowed_in": "Raman", "gruneisen_parameter": 0.73, "slope_cm-1_per_GPa": 1.2, "kinetic_energy_and_motion": "O 94%"}, {"frequency_cm-1": 193, "symmetry": "Bu", "allowed_in": "infrared", "gruneisen_parameter": -0.18, "slope_cm-1_per_GPa": -0.3, "kinetic_energy_and_motion": "Ta 63%, O 36%"}, {"frequency_cm-1": 199, "symmetry": "Au", "allowed_in": "infrared", "gruneisen_parameter": 6.84, "slope_cm-1_per_GPa": 11.4, "kinetic_energy_and_motion": "Li 84%"}, {"frequency_cm-1": 204, "symmetry": "Ag", "allowed_in": "Raman", "gruneisen_parameter": 5.52, "slope_cm-1_per_GPa": 9.5, "kinetic_energy_and_motion": "Li 55%, O 25%, Ta 20%"}, {"frequency_cm-1": 217, "symmetry": "Bu", "allowed_in": "infrared", "gruneisen_parameter": -0.03, "slope_cm-1_per_GPa": -0.1, "kinetic_energy_and_motion": "O 85%"}, {"frequency_cm-1": 226, "symmetry": "Bu", "allowed_in": "infrared", "gruneisen_parameter": 0.22, "slope_cm-1_per_GPa": 0.4, "kinetic_energy_and_motion": "O 63%, Ta 29%"}, {"frequency_cm-1": 249, "symmetry": "Bg", "allowed_in": "Raman", "gruneisen_parameter": 3.82, "slope_cm-1_per_GPa": 8.0, "kinetic_energy_and_motion": "Li 83%"}, {"frequency_cm-1": 250, "symmetry": "Bu", "allowed_in": "infrared", "gruneisen_parameter": 1.22, "slope_cm-1_per_GPa": 2.6, "kinetic_energy_and_motion": "O 72%"}, {"frequency_cm-1": 253, "symmetry": "Au", "allowed_in": "infrared", "gruneisen_parameter": 0.01, "slope_cm-1_per_GPa": 0.0, "kinetic_energy_and_motion": "O 91%"}, {"frequency_cm-1": 260, "symmetry": "Bu", "allowed_in": "infrared", "gruneisen_parameter": 2.66, "slope_cm-1_per_GPa": 5.8, "kinetic_energy_and_motion": "Li 71%, O 24%"}, {"frequency_cm-1": 261, "symmetry": "Ag", "allowed_in": "Raman", "gruneisen_parameter": 0.44, "slope_cm-1_per_GPa": 1.0, "kinetic_energy_and_motion": "O 80%, Ta 15%"}, {"frequency_cm-1": 283, "symmetry": "Ag", "allowed_in": "Raman", "gruneisen_parameter": 0.51, "slope_cm-1_per_GPa": 1.2, "kinetic_energy_and_motion": "O 94%"}, {"frequency_cm-1": 285, "symmetry": "Bg", "allowed_in": "Raman", "gruneisen_parameter": 2.09, "slope_cm-1_per_GPa": 5.0, "kinetic_energy_and_motion": "O 55%, Li 31%"}, {"frequency_cm-1": 289, "symmetry": "Au", "allowed_in": "infrared", "gruneisen_parameter": 0.11, "slope_cm-1_per_GPa": 0.3, "kinetic_energy_and_motion": "O 93%"}, {"frequency_cm-1": 295, "symmetry": "Bg", "allowed_in": "Raman", "gruneisen_parameter": 1.59, "slope_cm-1_per_GPa": 4.0, "kinetic_energy_and_motion": "O 85%"}, {"frequency_cm-1": 303, "symmetry": "Au", "allowed_in": "infrared", "gruneisen_parameter": -0.25, "slope_cm-1_per_GPa": -0.6, "kinetic_energy_and_motion": "O 77%, Ta 23%"}, {"frequency_cm-1": 304, "symmetry": "Bu", "allowed_in": "infrared", "gruneisen_parameter": 3.78, "slope_cm-1_per_GPa": 9.7, "kinetic_energy_and_motion": "O 50%, Li 45%"}, {"frequency_cm-1": 327, "symmetry": "Bu", "allowed_in": "infrared", "gruneisen_parameter": 0.91, "slope_cm-1_per_GPa": 2.5, "kinetic_energy_and_motion": "O 87%"}, {"frequency_cm-1": 329, "symmetry": "Bg", "allowed_in": "Raman", "gruneisen_parameter": 3.24, "slope_cm-1_per_GPa": 9.0, "kinetic_energy_and_motion": "Li 51%, O 39%"}, {"frequency_cm-1": 336, "symmetry": "Bu", "allowed_in": "infrared", "gruneisen_parameter": 1.97, "slope_cm-1_per_GPa": 5.6, "kinetic_energy_and_motion": "O 57%, Li 36%"}, {"frequency_cm-1": 341, "symmetry": "Ag", "allowed_in": "Raman", "gruneisen_parameter": 0.99, "slope_cm-1_per_GPa": 2.9, "kinetic_energy_and_motion": "O 86%"}, {"frequency_cm-1": 355, "symmetry": "Au", "allowed_in": "infrared", "gruneisen_parameter": 0.35, "slope_cm-1_per_GPa": 1.1, "kinetic_energy_and_motion": "O 93%"}, {"frequency_cm-1": 376, "symmetry": "Bg", "allowed_in": "Raman", "gruneisen_parameter": 1.18, "slope_cm-1_per_GPa": 3.7, "kinetic_energy_and_motion": "O 97%"}, {"frequency_cm-1": 383, "symmetry": "Ag", "allowed_in": "Raman", "gruneisen_parameter": 0.94, "slope_cm-1_per_GPa": 3.0, "kinetic_energy_and_motion": "O 98%"}, {"frequency_cm-1": 389, "symmetry": "Au", "allowed_in": "infrared", "gruneisen_parameter": 1.46, "slope_cm-1_per_GPa": 4.8, "kinetic_energy_and_motion": "O 90%"}, {"frequency_cm-1": 400, "symmetry": "Bg", "allowed_in": "Raman", "gruneisen_parameter": 1.29, "slope_cm-1_per_GPa": 4.3, "kinetic_energy_and_motion": "O 98%"}, {"frequency_cm-1": 417, "symmetry": "Ag", "allowed_in": "Raman", "gruneisen_parameter": 1.14, "slope_cm-1_per_GPa": 4.0, "kinetic_energy_and_motion": "O 92%"}, {"frequency_cm-1": 423, "symmetry": "Bu", "allowed_in": "infrared", "gruneisen_parameter": 1.05, "slope_cm-1_per_GPa": 3.7, "kinetic_energy_and_motion": "O 82%"}, {"frequency_cm-1": 423, "symmetry": "Au", "allowed_in": "infrared", "gruneisen_parameter": 1.11, "slope_cm-1_per_GPa": 4.0, "kinetic_energy_and_motion": "O 97%; stretches Ta–O"}, {"frequency_cm-1": 424, "symmetry": "Bg", "allowed_in": "Raman", "gruneisen_parameter": 1.02, "slope_cm-1_per_GPa": 3.6, "kinetic_energy_and_motion": "O 76%"}, {"frequency_cm-1": 433, "symmetry": "Ag", "allowed_in": "Raman", "gruneisen_parameter": 0.56, "slope_cm-1_per_GPa": 2.1, "kinetic_energy_and_motion": "O 90%"}, {"frequency_cm-1": 443, "symmetry": "Bg", "allowed_in": "Raman", "gruneisen_parameter": 0.64, "slope_cm-1_per_GPa": 2.4, "kinetic_energy_and_motion": "O 98%"}, {"frequency_cm-1": 444, "symmetry": "Bu", "allowed_in": "infrared", "gruneisen_parameter": 0.87, "slope_cm-1_per_GPa": 3.2, "kinetic_energy_and_motion": "O 93%"}, {"frequency_cm-1": 459, "symmetry": "Au", "allowed_in": "infrared", "gruneisen_parameter": 0.8, "slope_cm-1_per_GPa": 3.1, "kinetic_energy_and_motion": "O 94%"}, {"frequency_cm-1": 466, "symmetry": "Ag", "allowed_in": "Raman", "gruneisen_parameter": 0.79, "slope_cm-1_per_GPa": 3.1, "kinetic_energy_and_motion": "O 92%"}, {"frequency_cm-1": 479, "symmetry": "Bg", "allowed_in": "Raman", "gruneisen_parameter": 0.8, "slope_cm-1_per_GPa": 3.2, "kinetic_energy_and_motion": "O 81%, Ta 15%; stretches Ta–O"}, {"frequency_cm-1": 491, "symmetry": "Bu", "allowed_in": "infrared", "gruneisen_parameter": 0.87, "slope_cm-1_per_GPa": 3.6, "kinetic_energy_and_motion": "O 89%; stretches Ta–O"}, {"frequency_cm-1": 529, "symmetry": "Ag", "allowed_in": "Raman", "gruneisen_parameter": 0.5, "slope_cm-1_per_GPa": 2.2, "kinetic_energy_and_motion": "O 98%; stretches Ta–O"}, {"frequency_cm-1": 532, "symmetry": "Au", "allowed_in": "infrared", "gruneisen_parameter": 0.98, "slope_cm-1_per_GPa": 4.4, "kinetic_energy_and_motion": "O 95%"}, {"frequency_cm-1": 562, "symmetry": "Ag", "allowed_in": "Raman", "gruneisen_parameter": 0.98, "slope_cm-1_per_GPa": 4.6, "kinetic_energy_and_motion": "O 97%; stretches Ta–O"}, {"frequency_cm-1": 567, "symmetry": "Bu", "allowed_in": "infrared", "gruneisen_parameter": 0.8, "slope_cm-1_per_GPa": 3.8, "kinetic_energy_and_motion": "O 98%; stretches Ta–O"}, {"frequency_cm-1": 580, "symmetry": "Bg", "allowed_in": "Raman", "gruneisen_parameter": 1.0, "slope_cm-1_per_GPa": 4.9, "kinetic_energy_and_motion": "O 98%; stretches Ta–O"}, {"frequency_cm-1": 594, "symmetry": "Bu", "allowed_in": "infrared", "gruneisen_parameter": 0.62, "slope_cm-1_per_GPa": 3.1, "kinetic_energy_and_motion": "O 95%; stretches Ta–O"}, {"frequency_cm-1": 612, "symmetry": "Au", "allowed_in": "infrared", "gruneisen_parameter": 0.88, "slope_cm-1_per_GPa": 4.5, "kinetic_energy_and_motion": "O 98%; stretches Ta–O"}, {"frequency_cm-1": 626, "symmetry": "Bg", "allowed_in": "Raman", "gruneisen_parameter": 0.8, "slope_cm-1_per_GPa": 4.2, "kinetic_energy_and_motion": "O 97%; stretches Ta–O"}, {"frequency_cm-1": 635, "symmetry": "Au", "allowed_in": "infrared", "gruneisen_parameter": 0.74, "slope_cm-1_per_GPa": 4.0, "kinetic_energy_and_motion": "O 97%; stretches Ta–O"}, {"frequency_cm-1": 643, "symmetry": "Bu", "allowed_in": "infrared", "gruneisen_parameter": 0.71, "slope_cm-1_per_GPa": 3.8, "kinetic_energy_and_motion": "O 95%; stretches Ta–O"}, {"frequency_cm-1": 650, "symmetry": "Ag", "allowed_in": "Raman", "gruneisen_parameter": 0.65, "slope_cm-1_per_GPa": 3.6, "kinetic_energy_and_motion": "O 95%; stretches Ta–O"}, {"frequency_cm-1": 680, "symmetry": "Ag", "allowed_in": "Raman", "gruneisen_parameter": 0.66, "slope_cm-1_per_GPa": 3.8, "kinetic_energy_and_motion": "O 94%; stretches Ta–O"}, {"frequency_cm-1": 693, "symmetry": "Bg", "allowed_in": "Raman", "gruneisen_parameter": 0.9, "slope_cm-1_per_GPa": 5.2, "kinetic_energy_and_motion": "O 92%; stretches Ta–O"}, {"frequency_cm-1": 832, "symmetry": "Bg", "allowed_in": "Raman", "gruneisen_parameter": 0.27, "slope_cm-1_per_GPa": 1.9, "kinetic_energy_and_motion": "O 99%; stretches Ta–O"}, {"frequency_cm-1": 839, "symmetry": "Au", "allowed_in": "infrared", "gruneisen_parameter": 0.3, "slope_cm-1_per_GPa": 2.1, "kinetic_energy_and_motion": "O 99%; stretches Ta–O"}, {"frequency_cm-1": 857, "symmetry": "Bu", "allowed_in": "infrared", "gruneisen_parameter": 0.52, "slope_cm-1_per_GPa": 3.8, "kinetic_energy_and_motion": "O 97%; stretches Ta–O"}, {"frequency_cm-1": 895, "symmetry": "Au", "allowed_in": "infrared", "gruneisen_parameter": 0.44, "slope_cm-1_per_GPa": 3.3, "kinetic_energy_and_motion": "O 97%; stretches Ta–O"}, {"frequency_cm-1": 913, "symmetry": "Ag", "allowed_in": "Raman", "gruneisen_parameter": 0.42, "slope_cm-1_per_GPa": 3.2, "kinetic_energy_and_motion": "O 98%; stretches Ta–O"}], "bulk_modulus_GPa": 119, "percent_change_of_axes_for_1_percent_of_volume": {"a": 0.32, "b": 0.38, "c": 0.3}}, "structure": {"cell": {"a": 9.429, "b": 11.565, "c": 5.045, "beta": 90.95}, "sites": [["Li", "4e", 0, 0.1571, 0.25], ["Ta", "4e", 0, 0.6692, 0.25], ["Ta", "8f", 0.2406, 0.0868, 0.7463], ["O", "8f", 0.1167, 0.197, 0.6048], ["O", "8f", 0.1166, 0.3219, 0.0754], ["O", "8f", 0.1325, 0.4365, 0.5817], ["O", "8f", 0.1461, 0.0491, 0.0639]], "relaxed_in": "r²SCAN", "starting_structure": "a calculated one from the Materials Project"}, "ground_state": {"method": "r²SCAN", "program": "dft", "energy_above_hull_meV_per_atom": 0, "magnetic_order": "none"}, "notes_on_the_results": {"notes": ["A separate calculation of its harmonic spectrum, by frozen waves, found no imaginary mode at its own wavevectors."]}, "run_times": {"this_property": ["r²SCAN relaxation in a fixed cell, 7 runs (24 atoms, 144 k-points): from 18 s (3 steps) to 36 s (8 steps) on 16 vCPUs (AMD EPYC), summing to 3.3 min.", "r²SCAN DFPT Γ-point phonons with their ground state, 3 runs (24 atoms, 36 k-points): 34 to 37 s each on 16 vCPUs (AMD EPYC), summing to 1.8 min.", "Together these used 81 vCPU-minutes."]}}